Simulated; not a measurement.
{"formula": "C6H12CoN8O8", "space_group": "P-1", "property": "band gap", "method": {"name": "HSE06, without phonons or spin–orbit coupling", "program": "dft", "known_error": "In our tests on 44 magnetic insulators of 3d metals, HSE06 missed the measured gap, mostly an edge of absorption, by 0.7 eV on average, and was usually too wide."}, "notes": ["Whether the gap is direct is judged in the zone of the magnetic cell, which is twice as large as the crystal's primitive cell and folds its bands.", "Excitations within a partly filled d shell can absorb light far below this gap.", "The remaining notes are on the crystal's structure and ground state.", "r²SCAN+rVV10 can choose the wrong magnetic order, or give one to a crystal that really has none."], "values": {"band_gap_eV": 3.8, "gap_type": "direct", "least_direct_gap_eV": 3.8}, "structure": {"cell": {"a": 6.598, "b": 7.004, "c": 8.261, "alpha": 108.37, "beta": 89.71, "gamma": 106.28}, "sites": [["Co", "1a", 0, 0, 0], ["C", "2i", 0.128, 0.6764, 0.11], ["C", "2i", 0.1291, 0.4805, 0.1137], ["C", "2i", 0.13, 0.1963, 0.403], ["O", "2i", 0.3028, 0.5833, 0.5344], ["O", "2i", 0.3206, 0.0825, 0.997], ["O", "2i", 0.3865, 0.5402, 0.7735], ["O", "2i", 0.4424, 0.0219, 0.6878], ["N", "2i", 0.0008, 0.3041, 0.0039], ["N", "2i", 0.0475, 0.1176, 0.2641], ["N", "2i", 0.2146, 0.2602, 0.561], ["N", "2i", 0.3045, 0.4704, 0.6246], ["H", "2i", 0.234, 0.8184, 0.1985], ["H", "2i", 0.2339, 0.4662, 0.2067], ["H", "2i", 0.3585, 0.0873, 0.6378], ["H", "2i", 0.3775, 0.0628, 0.8826], ["H", "2i", 0.3882, 0.8707, 0.6288], ["H", "2i", 0.4216, 0.1989, 0.082]], "relaxed_in": "r²SCAN+rVV10", "starting_structure": "a measured one from the Crystallography Open Database"}, "ground_state": {"method": "r²SCAN+rVV10", "program": "dft", "energy_above_hull_meV_per_atom": 386, "band_gap_eV": 1.6, "magnetic_order": "antiferromagnetic"}, "notes_on_the_results": {"notes": ["The remaining notes are on the crystal's structure and ground state.", "Its volume ends 6% smaller than in the measured structure from which it began. The calculation leaves out thermal and zero-point expansion."]}, "run_times": {"this_property": ["HSE06 single point with band energies (70 atoms, 12 k-points, bands at 6 k-points, spin-polarised): 1.7 min on 32 vCPUs (AMD EPYC)."]}}